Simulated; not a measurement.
{"formula": "Zr3TiN4", "space_group": "Pm-3m", "property": "Bader charges", "method": {"name": "r²SCAN, with Bader's analysis of the density", "program": "our DFT code", "known_error": "In our tests on over 100 crystals, our DFT code's and VASP's mean charges of an element differed by 0.01 e in the median, and by about 0.3 e at most, in perchlorates, where our DFT code's match a calculation with all the electrons."}, "notes": ["A Bader charge is not an oxidation state: in a salt it's usually smaller, and in an alloy it also counts how the atoms share the space.", "Our own script averages the atoms' charges, and gives any maximum of the density on a bond between two like atoms of a non-metal or metalloid to those atoms.", "Electrons between the atoms, as in an electride, count as an atom's unless the density has a maximum there."], "caution": "The crystal's structure or ground state is in some doubt; see the notes after the results.", "structure": {"cell": {"a": 4.517}, "sites": [["Zr", "3c", 0, 0.5, 0.5], ["Ti", "1a", 0, 0, 0], ["N", "1b", 0.5, 0.5, 0.5], ["N", "3d", 0.5, 0, 0]], "relaxed_in": "r²SCAN", "starting_structure": "an ordered model of a disordered alloy, made by putting other elements into a structure from the Materials Project or the Crystallography Open Database and relaxing it with the learned potential PET-OMat"}, "values": {"mean_charges_e": {"Zr": 2.04, "Ti": 1.7, "N": -1.95}, "mean_basin_volumes_Å3": {"Zr": 11.1, "Ti": 9.1, "N": 12.5}}, "ground_state": {"method": "r²SCAN", "program": "our DFT code", "energy_above_hull_meV_per_atom": 63, "magnetic_order": "antiferromagnetic", "kind_of_order_is_decided_in_this_method": false}, "notes_on_the_results": {"notes": ["The remaining notes are on the crystal's structure and ground state.", "The magnetic order is undecided, since the lowest states are too close to rank with confidence. Only some starts reach its moments, and DFT often gives such a metal moments that the real one lacks, so this one's may not be real."]}, "run_times": {"this_property": ["Our DFT code, r²SCAN single point with Bader charges (16 atoms, 512 k-points, spin-polarised): 21 s on 16 vCPUs (AMD EPYC)."]}}